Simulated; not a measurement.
{"formula": "K7LiSi8", "space_group": "Pa-3", "property": "orbital make-up of the electronic states", "method": {"name": "r²SCAN, with Löwdin's projections of the states", "program": "our DFT code", "known_error": "In our tests on 61 crystals, our DFT code and VASP agreed within 0.05 eV on a centre and 1 point on a share nine times in ten, but another choice of orbitals often changes a share by 10 to 60% of itself, and typically moves a centre by 0.1 eV, or by 0.3 for an early metal's d and 0.7 for a metal's p."}, "notes": ["Our DFT code projects the states on free atoms' orbitals, made orthogonal by Löwdin's method, and our own script averages over energy, so counts and shares are approximate.", "A shell's centre is the mean energy of the middle 80% of its filled states, over all its element's atoms, and its marks are the means around their 10% and 90% points. Its count includes its share of the bonds, so a formally empty shell has one too.", "Energies are from the valence-band top, and states are counted down to −17 eV. A shell may have gaps between its marks, so its centre is a mean and needn't be a level. Weight in a distant band can pull a mark far out, and the centre too.", "The shares of the highest filled and the lowest empty state are means over any states that are degenerate with them. Those within 0.3 eV can differ, since a flatter band nearby can outweigh that state.", "The remaining notes are on the crystal's structure and ground state.", "The gap in r²SCAN is typically 20 to 30% too narrow, by our tests."], "caution": "Some of these results are doubtful; see the notes after them.", "structure": {"cell": {"a": 12.494}, "sites": [["K", "4a", 0, 0, 0], ["K", "24d", 0.0432, 0.226, 0.3107], ["Li", "4b", 0.5, 0.5, 0.5], ["Si", "8c", 0.3043, 0.3043, 0.3043], ["Si", "24d", 0.0534, 0.6983, 0.9318]], "relaxed_in": "r²SCAN", "starting_structure": "a calculated one from the Materials Project"}, "values": {"filled_shells": {"K 3p": {"electrons_per_atom": 6.0, "centre_eV": -14.35, "lower_mark_eV": -14.9, "upper_mark_eV": -14.2}, "Si 3p": {"electrons_per_atom": 3.1, "centre_eV": -1.53, "lower_mark_eV": -6.6, "upper_mark_eV": -0.2}}, "shares_within_0.3_eV_of_the_valence_band_top_percent": {"Si 3p": 94, "the rest": 6}, "shares_within_0.3_eV_of_the_conduction_band_bottom_percent": {"Si 3p": 28, "the rest": 72}, "shares_of_the_highest_filled_state_percent": {"Si 3p": 94, "the rest": 6}, "shares_of_the_lowest_empty_state_percent": {"Si 3p": 25, "the rest": 75}}, "ground_state": {"method": "r²SCAN", "program": "our DFT code", "energy_above_hull_meV_per_atom": 0, "magnetic_order": "none"}, "notes_on_the_results": {"notes": ["The highest energy at which K 3p holds most of the states is −14.14 eV, and the next band begins 3.35 eV above that.", "The rest of the states lies in shells that aren't named, such as most elements' outer s, or in no orbital, as between the atoms. At the conduction-band bottom it is so large that the named shells are a poor description. Most metals' empty p shells aren't projected on, so their neighbours' counts and shares take in part of that weight."]}, "run_times": {"this_property": ["Our DFT code, r²SCAN single point with density of states (64 atoms, 3×3×3 k-mesh, 5×5×5 k-mesh for the density of states): 2.3 min on 16 vCPUs (AMD EPYC)."]}}